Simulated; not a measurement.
{"material": "amorphous SiO₂/largely crystalline HfO₂ with an oxide layer of 50% Be and 50% Ga", "family": "dipole layers between amorphous silica and largely crystalline hafnia", "design": {"dopant": "Be", "codopant": "Ga", "share": 50}, "added_cations_1e14_per_cm2": {"Be": 3.63, "Ga": 3.63}, "method": "Learned potentials made this structure. NEP89 quenched the two films, and PET-MAD relaxed them, and then, with every mass set to 25 u, melted the middle of the stack at 5000 K, held it at 3200 K for 4.5 ps, cooled it to 1400 K in 9 ps and then to 100 K, and relaxed it. r²SCAN at 500 eV (PAW, Γ point, dipole correction) then relaxed it for up to 12 steps, towards 0.12 eV/Å. Atoms tagged 0 stayed where the potentials put them, and those tagged 2 moved as one body. The undoped stacks' and crystalline oxides' values were calculated beforehand in the DFT code, with the same PAW files. A threshold shift is the vacuum step of a blank, which is the same stack with a layer of HfO₂, less this stack's.", "check_against_measurements": "This method missed its check: for six elements, differences between mean shifts were 0.32 V off, where 0.25 was allowed and predicting no change gives 0.44. That supports a large change's direction, and not its size. The other quantities are unchecked. No measured shift was compared for Be. No measured shift was compared for Ga.", "limits": "There is no silicon channel, gate metal or fixed charge, and the layer was put at the interface by hand. The potentials have no explicit long-range electrostatics. PET-MAD's energies favour large dipoles more than r²SCAN's do, so it probably exaggerates differences between layers. The slab's free faces can set its gap. The melt's height is fixed by an assumed volume for each oxide, which the added thickness mostly repeats.", "note": "This is one small glass. Its step scatters from glass to glass by 0.6 to 1.2 V, depending on the layer, so only the mean of many is a prediction. A state's shares are as the DFT code divides it among the atoms, and another division would give other shares.", "zero_of_the_shifts": "The blank only adds HfO₂ to HfO₂, which should shift nothing, yet its vacuum step lies 0.26 ± 0.05 V from that of the stack with no layer, for an unknown cause. So the zero of these shifts is unsure by about that much, and those from the blank were mostly more negative than the measured ones.", "threshold_shift_of_all_cells_V": {"mean": 0.03, "standard_error": 0.076, "cells": 126, "mean_from_the_stack_with_no_layer": 0.293}, "r2SCAN": {"vacuum_step_hafnia_less_silica_eV": -1.921, "slab_gap_eV": 4.06, "highest_filled_state_shares": {"O": 0.95, "Si": 0.03, "Hf": 0.0, "Be": 0.01, "Ga": 0.01}, "lowest_empty_state_shares": {"O": 0.52, "Si": 0.02, "Hf": 0.28, "Be": 0.01, "Ga": 0.17}, "threshold_shift_V": 0.776, "largest_force_left_eV_per_angstrom": 0.105, "dopants": {"Be": {"effective_coordination_number": 3.08, "oxygen_bond_angstrom": 1.565, "share_of_its_oxygens_on_Si": 0.73, "share_of_its_oxygens_on_Hf": 0.0}, "Ga": {"effective_coordination_number": 3.87, "oxygen_bond_angstrom": 1.856, "share_of_its_oxygens_on_Si": 0.58, "share_of_its_oxygens_on_Hf": 0.17}}, "Si_O_Si_bridges": 40, "oxygens_on_one_Si": 16, "O_O_bonds": 0}, "structure_from_the_learned_potentials": {"cell_angstrom": [10.5, 10.5, 28.0], "elements": "O O O O O O O O O Si O O Si Si O Si Si Si O O O O O O O Si O O O O O Si O O O O O O O O O O Si Si Si O Si O O O Si O O O Si Si O O Si Si Si O Si O Si Si O O Si O Si Si O Hf O O Hf Hf Hf O O Hf Hf O O O O Hf O O O O Hf Hf Hf Hf Hf O O O O Hf Hf O O O Hf O Hf O O O Hf Hf O O Hf O O Hf O Hf O O O Hf Hf O O O O O O Hf O O O O O O O O O O Be Ga Be O O O O Ga O O Ga Be O Be O O O Ga", "tags": "011011101101010001010010001001110010000111001101111111010001000001001111211122121221111211221111112221122222122211212222221212211111221222121111111111111111111111", "positions_angstrom": [[2.528, 2.356, 7.856], [2.171, 9.3, 10.454], [8.406, 9.942, 10.596], [9.384, 2.866, 5.584], [8.798, 3.582, 12.762], [8.088, 8.001, 12.303], [1.198, 9.492, 13.002], [5.701, 1.542, 8.242], [4.148, 1.857, 10.192], [1.515, 7.881, 10.01], [9.777, 0.232, 5.853], [1.918, 6.932, 11.254], [1.121, 2.605, 8.63], [0.01, 10.191, 13.858], [4.651, 5.591, 5.314], [5.046, 5.304, 8.468], [5.757, 1.38, 6.629], [9.062, 8.879, 9.65], [10.267, 6.33, 7.669], [0.141, 1.206, 14.31], [6.161, 8.542, 7.971], [0.676, 4.146, 8.474], [3.824, 9.004, 12.537], [8.3, 8.687, 6.302], [2.06, 7.514, 8.454], [2.782, 2.344, 6.238], [2.6, 0.795, 12.016], [6.246, 7.569, 5.528], [6.214, 5.723, 7.436], [7.846, 7.549, 9.597], [10.386, 8.032, 10.049], [2.579, 7.491, 15.566], [2.756, 3.814, 5.55], [6.211, 10.37, 6.154], [6.696, 2.423, 10.775], [10.495, 1.789, 7.789], [9.468, 9.701, 8.308], [2.093, 6.323, 6.145], [4.251, 1.66, 6.016], [5.664, 8.716, 10.648], [1.538, 2.358, 10.202], [5.744, 7.178, 12.9], [6.706, 8.83, 6.474], [8.045, 3.649, 6.17], [2.462, 9.725, 11.999], [3.324, 3.108, 12.318], [3.29, 5.213, 6.132], [6.559, 10.018, 15.165], [3.519, 5.668, 12.803], [5.15, 6.577, 9.478], [2.872, 2.093, 11.134], [5.427, 4.006, 9.305], [6.359, 9.971, 12.691], [8.476, 2.881, 16.972], [1.117, 7.121, 7.183], [4.409, 3.082, 13.541], [1.428, 1.684, 5.589], [7.371, 4.934, 5.342], [9.78, 4.975, 8.435], [2.038, 6.215, 12.742], [6.162, 5.963, 5.831], [6.855, 2.518, 6.193], [9.676, 9.382, 6.737], [8.59, 4.231, 7.61], [10.389, 1.69, 6.157], [6.178, 7.842, 9.409], [3.717, 4.89, 7.663], [0.492, 8.458, 6.492], [5.377, 8.674, 12.245], [9.267, 5.252, 9.897], [5.55, 2.416, 9.624], [6.363, 0.602, 13.967], [3.389, 9.075, 22.686], [3.176, 4.21, 16.709], [0.765, 5.25, 12.796], [5.56, 8.302, 17.587], [1.64, 2.674, 22.256], [1.641, 7.923, 22.254], [10.356, 3.981, 17.063], [6.892, 6.634, 22.622], [3.416, 0.348, 19.077], [3.389, 5.259, 21.156], [5.14, 7.922, 22.254], [0.005, 8.005, 18.753], [9.946, 3.833, 15.054], [1.4, 5.28, 16.948], [6.895, 5.802, 18.939], [10.394, 0.01, 21.155], [3.58, 2.786, 18.207], [5.613, 4.188, 13.071], [10.388, 3.825, 22.679], [5.139, 9.39, 20.866], [1.665, 1.586, 18.438], [5.115, 1.631, 18.661], [4.861, 6.566, 18.337], [10.397, 9.392, 17.269], [7.118, 4.298, 17.5], [8.73, 5.455, 17.087], [10.391, 6.636, 22.622], [3.392, 1.385, 22.628], [1.641, 4.139, 20.864], [6.939, 9.712, 17.069], [3.604, 9.523, 17.383], [8.642, 9.394, 20.862], [1.642, 1.412, 20.674], [8.644, 6.664, 20.668], [8.64, 2.672, 22.249], [10.391, 9.077, 22.68], [8.692, 1.548, 18.53], [6.887, 3.823, 22.675], [5.137, 1.411, 20.668], [6.891, 1.384, 22.619], [8.842, 6.789, 18.588], [1.625, 6.686, 18.458], [5.14, 6.662, 20.671], [8.794, 0.235, 16.99], [5.138, 2.673, 22.249], [8.64, 4.142, 20.861], [8.646, 1.414, 20.666], [10.39, 5.258, 21.154], [1.643, 6.661, 20.671], [6.89, 0.007, 21.153], [10.385, 0.22, 18.978], [3.39, 3.826, 22.682], [8.403, 8.264, 17.302], [6.889, 5.259, 21.154], [3.39, 0.008, 21.16], [10.405, 5.46, 19.017], [3.776, 3.556, 14.955], [1.395, 7.862, 16.695], [1.551, 2.802, 16.801], [3.278, 7.968, 18.647], [1.643, 9.387, 20.862], [8.642, 7.926, 22.25], [6.958, 0.227, 18.955], [3.39, 6.634, 22.626], [10.391, 1.384, 22.626], [5.138, 4.14, 20.86], [10.396, 2.714, 18.697], [6.891, 9.075, 22.679], [6.778, 2.836, 18.806], [1.704, 10.476, 17.181], [10.171, 9.063, 15.083], [7.547, 1.663, 14.058], [7.336, 6.704, 12.667], [9.212, 2.341, 14.158], [8.216, 6.131, 10.412], [3.529, 6.38, 16.358], [5.044, 1.564, 13.754], [5.106, 0.405, 17.105], [3.275, 5.41, 18.961], [7.158, 3.77, 11.918], [7.32, 5.597, 11.54], [9.076, 9.976, 13.149], [8.971, 8.122, 13.936], [4.971, 5.732, 12.874], [1.914, 7.093, 14.154], [8.048, 9.569, 12.016], [3.451, 8.852, 15.53], [5.264, 4.821, 17.115], [8.497, 6.344, 14.047], [9.706, 4.99, 13.605]]}, "structure_after_r2SCAN": {"cell_angstrom": [10.5, 10.5, 28.0], "elements": "O O O O O O O O O Si O O Si Si O Si Si Si O O O O O O O Si O O O O O Si O O O O O O O O O O Si Si Si O Si O O O Si O O O Si Si O O Si Si Si O Si O Si Si O O Si O Si Si O Hf O O Hf Hf Hf O O Hf Hf O O O O Hf O O O O Hf Hf Hf Hf Hf O O O O Hf Hf O O O Hf O Hf O O O Hf Hf O O Hf O O Hf O Hf O O O Hf Hf O O O O O O Hf O O O O O O O O O O Be Ga Be O O O O Ga O O Ga Be O Be O O O Ga", "tags": "011011101101010001010010001001110010000111001101111111010001000001001111211122121221111211221111112221122222122211212222221212211111221222121111111111111111111111", "positions_angstrom": [[2.528, 2.356, 7.856], [2.121, 9.281, 10.457], [8.245, 9.942, 10.481], [9.384, 2.866, 5.584], [8.686, 3.538, 12.612], [7.933, 8.021, 12.203], [1.142, 9.49, 12.981], [5.701, 1.542, 8.242], [4.079, 1.822, 10.133], [1.458, 7.88, 9.983], [9.777, 0.232, 5.853], [1.821, 6.859, 11.176], [1.121, 2.605, 8.63], [-0.091, 10.207, 13.751], [4.651, 5.591, 5.314], [5.046, 5.304, 8.468], [5.757, 1.38, 6.629], [8.999, 8.874, 9.62], [10.267, 6.33, 7.669], [0.025, 1.22, 14.202], [6.161, 8.542, 7.971], [0.676, 4.146, 8.474], [3.757, 8.967, 12.517], [8.3, 8.687, 6.302], [2.06, 7.514, 8.454], [2.782, 2.344, 6.238], [2.592, 0.788, 12.019], [6.246, 7.569, 5.528], [6.214, 5.723, 7.436], [7.81, 7.519, 9.564], [10.331, 8.052, 10.054], [2.251, 7.405, 15.417], [2.756, 3.814, 5.55], [6.211, 10.37, 6.154], [6.59, 2.373, 10.796], [10.495, 1.789, 7.789], [9.468, 9.701, 8.308], [2.093, 6.323, 6.145], [4.251, 1.66, 6.016], [5.582, 8.696, 10.607], [1.475, 2.311, 10.194], [5.67, 7.159, 12.867], [6.706, 8.83, 6.474], [8.045, 3.649, 6.17], [2.414, 9.721, 11.993], [3.248, 3.16, 12.201], [3.29, 5.213, 6.132], [6.28, 10.01, 15.028], [3.418, 5.714, 12.821], [5.108, 6.576, 9.464], [2.82, 2.064, 11.09], [5.408, 4.001, 9.313], [6.259, 9.988, 12.574], [8.162, 2.812, 16.8], [1.117, 7.121, 7.183], [4.274, 3.105, 13.465], [1.428, 1.684, 5.589], [7.371, 4.934, 5.342], [9.78, 4.975, 8.435], [1.902, 6.113, 12.637], [6.162, 5.963, 5.831], [6.855, 2.518, 6.193], [9.676, 9.382, 6.737], [8.59, 4.231, 7.61], [10.389, 1.69, 6.157], [6.147, 7.829, 9.392], [3.717, 4.89, 7.663], [0.492, 8.458, 6.492], [5.303, 8.648, 12.198], [9.258, 5.261, 9.894], [5.489, 2.399, 9.609], [6.206, 0.608, 13.839], [3.024, 8.968, 22.499], [2.837, 4.136, 16.579], [0.725, 5.029, 12.638], [5.214, 8.196, 17.409], [1.275, 2.568, 22.068], [1.276, 7.817, 22.066], [10.028, 3.924, 16.936], [6.527, 6.528, 22.435], [3.067, 0.241, 18.898], [3.024, 5.153, 20.968], [4.775, 7.816, 22.067], [-0.348, 7.896, 18.59], [9.74, 3.807, 14.924], [1.063, 5.22, 16.78], [6.546, 5.694, 18.758], [10.029, -0.097, 20.968], [3.227, 2.686, 18.071], [5.504, 4.213, 13.07], [10.023, 3.718, 22.492], [4.774, 9.283, 20.679], [1.329, 1.495, 18.261], [4.764, 1.53, 18.481], [4.514, 6.476, 18.162], [10.057, 9.31, 17.131], [6.766, 4.211, 17.303], [8.371, 5.378, 16.897], [10.026, 6.529, 22.435], [3.026, 1.278, 22.441], [1.276, 4.032, 20.677], [6.6, 9.61, 16.909], [3.258, 9.416, 17.216], [8.278, 9.287, 20.675], [1.277, 1.306, 20.487], [8.278, 6.558, 20.481], [8.275, 2.566, 22.061], [10.026, 8.97, 22.493], [8.341, 1.468, 18.344], [6.522, 3.716, 22.488], [4.772, 1.304, 20.481], [6.526, 1.277, 22.432], [8.484, 6.693, 18.397], [1.278, 6.602, 18.292], [4.775, 6.555, 20.483], [8.448, 0.152, 16.83], [4.774, 2.567, 22.062], [8.275, 4.035, 20.674], [8.281, 1.307, 20.479], [10.025, 5.152, 20.966], [1.278, 6.554, 20.483], [6.526, -0.1, 20.966], [10.033, 0.117, 18.811], [3.025, 3.719, 22.494], [8.071, 8.178, 17.129], [6.524, 5.152, 20.966], [3.025, -0.099, 20.972], [10.042, 5.349, 18.828], [3.547, 3.503, 14.851], [1.087, 7.789, 16.555], [1.225, 2.739, 16.662], [2.942, 7.869, 18.501], [1.278, 9.281, 20.675], [8.277, 7.819, 22.063], [6.593, 0.12, 18.776], [3.025, 6.527, 22.438], [10.026, 1.277, 22.438], [4.773, 4.033, 20.672], [10.052, 2.604, 18.535], [6.526, 8.968, 22.492], [6.427, 2.732, 18.597], [1.36, 10.396, 17.014], [9.993, 9.08, 14.961], [7.426, 1.614, 13.955], [7.253, 6.684, 12.577], [9.076, 2.31, 13.999], [8.152, 6.104, 10.346], [3.207, 6.304, 16.214], [4.914, 1.594, 13.653], [4.749, 0.302, 16.931], [2.919, 5.304, 18.773], [7.028, 3.777, 11.853], [7.21, 5.589, 11.446], [9.03, 9.983, 12.958], [8.918, 8.108, 13.752], [4.87, 5.747, 12.884], [1.561, 6.986, 14.022], [7.908, 9.602, 11.908], [3.12, 8.762, 15.36], [4.904, 4.71, 16.98], [8.479, 6.321, 13.848], [9.635, 4.927, 13.432]]}, "run_times": ["melt and quench of 2 cells with the learned potential PET-MAD, 64 runs (162 atoms): 2,162 to 5,181 s each on 4 vCPUs (AMD EPYC, Intel Xeon).", "r²SCAN relaxation, 127 runs (162 atoms): 99 to 544 s each on 16 vCPUs (AMD EPYC, Intel Xeon).", "HSE06 single point, 4 runs (162 atoms): 390 to 727 s each on 16 vCPUs (AMD EPYC, Intel Xeon)."]}